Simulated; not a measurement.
{"formula": "MnGeON", "space_group": "P4/nmm", "property": "magnetic moments under pressure", "method": {"name": "r²SCAN+rVV10, from cells of slightly less and more volume with the shape and atoms relaxed, at 0 K", "program": "dft", "known_error": "In our tests of r²SCAN on three strongly magnetic metals, the net moment's fall with pressure was within 12% of the measured one in two of them, but three times too small in YFe₂, and in 29 crystals whose d ln m/d ln V was 1 or more, another meta-GGA found no magnetic order in half, and typically differed by a factor of two in the rest."}, "notes": ["Its molecules, chains or layers are only weakly bound to one another, so the modulus, and any slope per GPa, is rough.", "The remaining notes are on the crystal's structure and ground state.", "r²SCAN+rVV10 can give a metal moments that are too large, or that the real one lacks, and can choose the wrong order."], "caution": "The crystal's structure or ground state is in some doubt; see the notes after the results.", "values": {"log_moment_slope_with_log_volume": 0.13, "hydrostatic_bulk_modulus_GPa": 32.7}, "structure": {"origin_choice": 2, "cell": {"a": 3.658, "c": 8.146}, "sites": [["Mn", "2a", 0.75, 0.25, 0], ["Ge", "2c", 0.25, 0.25, 0.3772], ["O", "2b", 0.75, 0.25, 0.5], ["N", "2c", 0.25, 0.25, 0.9292]], "relaxed_in": "r²SCAN+rVV10", "starting_structure": "a calculated one from the Open Quantum Materials Database"}, "ground_state": {"method": "r²SCAN+rVV10", "program": "dft", "energy_above_hull_meV_per_atom": 349, "magnetic_order": "antiferromagnetic"}, "notes_on_the_results": {"notes": ["With 2% less and more volume (steps of 0.02 in ln V), and the shape and atoms relaxed, in the same magnetic order, the pressure changes by +0.71 and −0.60 GPa, which is a bulk modulus of 32.7 GPa. Each 1% of volume changes a by 0.07% and c by 0.86%.", "The integral of the spin density's size, which is 0.90 μB per atom, changes by −0.26% when squeezed and by +0.25% when stretched, so d ln m/d ln V is 0.13.", "The remaining notes are on the crystal's structure and ground state.", "Another structure of this formula, one from OQMD in space group Pmc2_1, lies 8 meV per atom below the crystal.", "The ground state's bands, in r²SCAN+rVV10, touch or overlap only slightly, and that functional can close a real gap."]}, "run_times": {"this_property": ["r²SCAN+rVV10 relaxation in a fixed cell, 5 runs (8 atoms, 768 k-points, spin-polarised): from 11 s (1 step) to 27 s (4 steps) on 16 vCPUs (AMD EPYC), summing to 91 s."]}}